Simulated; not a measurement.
{"title": "SiCl₂ leaving (*Ge)(*Si)(*SiCl)SiCl, with its neighbour's Cl, on Si(100)-(2×1), with one Cl on each dimer atom", "sort": "elimination of a divalent product", "process": "chemical etching, by neutral molecules or atoms in a vacuum, with no ions, light or solvent", "equation": "(*Ge)(*Si)(*SiCl)SiCl → the surface without it + SiCl₂(g)", "notation": "A star marks an atom that is bound to the rest of the solid, a dot a dangling bond, and (g) one molecule or atom in the gas.", "surface": "Si(100)-(2×1), with one Cl on each dimer atom. Ge took the place of one of the Si atoms that bind the reacting atom to the solid.", "series": [{"series": "A surface atom takes its neighbour's end group and leaves with two (the surface: Si(100)-(2×1), with one Cl on each dimer atom; the site: 1; the atom's end groups: Cl; the atom's bonds to the solid: 3; the group that moves: Cl)", "what_changes": "the atom's replaced neighbours", "here": "1 Ge"}, {"series": "A surface atom takes its neighbour's end group and leaves with two (the surface: Si(100)-(2×1), with one X on each dimer atom; the site: 1; the atom's end groups: X; the atom's bonds to the solid: 3; the atom's replaced neighbours: 1 Ge; the group that moves: X)", "what_changes": "the halogen X", "here": "Cl"}], "method": {"slab": "The slab was cut from the bulk crystal, with 7 atomic layers and an H-capped back. The lowest 2 layers and their H are held. For this record DFT relaxed all but the 32 held atoms of the slab's 80 (GeSi₅₅H₁₆Cl₈), in a periodic cell of 10.87 by 10.87 Å at 90° (1.18 nm²) that is 27.5 Å high.", "dft": "Plane-wave PAW DFT, with a cutoff of 510 eV (around which the plane waves fade out), a 2×2 mesh of k-points shifted from Γ by 0.5 and 0.5 of a step, Gaussian smearing of 0.01 eV and a dipole correction. Each gas is one molecule in a box, at the same cutoff. Structures were converged on r²SCAN+rVV10's own forces, to 0.03 eV/Å unless a doubt says otherwise, by our optimiser, in which a learned potential only chooses the next point. Each energy is then a single point with a search for lower electronic states, magnetic ones included. The values in HSE06-D3(BJ), rev-vdW-DF2 and RPBE are such single points on r²SCAN+rVV10's structures, and not those methods' own minima or saddles. RPBE has no dispersion term, so can put a state that dispersion binds, as it does a large adsorbed molecule, far too high.", "search": "Paths were searched with the potential PET-MAD (PET-MAD-S 1.6, learned from r²SCAN without spin), with D3(BJ) added. From 3 choices of reacting atoms it relaxed 283 poses with the bonds half made, tried to climb from 8 of them to saddles, and drove the bonds from 30 other starts, and found 22 paths, repeats included. The choices were of these sorts: directly; with the two other neighbours drawn together; with the giver drawn towards the vacancy. 6 of the lowest paths were then tried in DFT. The record gives the lowest, preferring those without side reactions. Each saddle has a negative curvature in DFT, and was followed down on both sides. A lower path, or another reaction altogether, may exist. Beside those counts, a second search from 24 new starts, with another learned potential, offered DFT two further paths. The lowest product was also sought by a second search, from new starts.", "zero_point_terms": "They are harmonic, from the vibrations of 15 atoms at and around the reacting bonds, with all the others held."}, "known_errors": ["Against seven measured activation energies of eliminations from silanes, halodisilanes and germanes in the gas, r²SCAN+rVV10 with zero-point terms was off by 0.18 eV on average (8%), and missed our mark on the changes between like reactions (0.28 eV off, or about 100% of their mean size). On those molecules ωB97M-V (7%) and CCSD(T) (5%) met our marks. Taking SiF₂, SiCl₂, GeCl₂ or GeBr₂ out of a whole dimer on a perfect (100) terrace needed about twice the energy that their measured desorption temperatures imply (2.1 eV or 93% more, for an assumed prefactor of 10¹⁴ per second), which missed our mark, so a real face probably loses them by another route.", "In a random 44 steps with a whole barrier, a harder search from another seed moved that by a mean 0.04 eV (3%), and lowered no highest saddle by over 0.05 eV, but in two it found only a barrier 0.3 or 0.5 eV (5 or 48%) higher. Of eight with a partial or stray path, it lowered one by 1.05 eV (75% of those barriers' mean). Of 11 with no barrier, it gave a saddle in one. ", "Energies are electronic ones, extrapolated to no smearing, with no zero-point, thermal or entropy terms and no spin–orbit coupling. They hold for this slab and coverage, and the slab's size wasn't varied for this case."], "doubts": ["This takes an atom from a perfect terrace, and leaves its neighbour stranded beside the vacancy. On a real face that neighbour can move away, and atoms at steps and defects can leave first, which weren't calculated."], "reacting_bonds": {"mechanism_searched": "The reacting Si atom takes Cl from a neighbour to which it's bonded, and parts from all three of its neighbours.", "site_and_mechanism": "with the giver drawn towards the vacancy", "bonds_to_form": ["Si49–Cl76"], "bonds_to_break": ["Si52–Cl76", "Si49–Si41", "Si49–Ge48", "Si49–Si52"], "pairs_that_the_search_drew_together": ["Si52–Si41", "Si52–Ge48"]}, "outcome": "One saddle was found on the path. The step's largest rise is from the surface before the step to the products apart.", "values": [{"quantity": "barrier", "definition": "The energy of the saddle less that of the surface before the step.", "eV": {"r²SCAN+rVV10": 4.9, "HSE06-D3(BJ)": 4.92, "rev-vdW-DF2": 4.2, "RPBE": 4.19}, "agreement": "The slab's 3 methods with dispersion span 0.72 eV, or 15% of r²SCAN+rVV10's value.", "zero_point_term_to_add_eV": {"r²SCAN+rVV10": -0.1}}, {"quantity": "reverse barrier", "definition": "The energy of the saddle less that of the path's end.", "eV": {"r²SCAN+rVV10": 0.08, "HSE06-D3(BJ)": 0.1, "rev-vdW-DF2": 0.12, "RPBE": -0.01}, "agreement": "The slab's 3 methods with dispersion span 0.04 eV.", "zero_point_term_to_add_eV": {"r²SCAN+rVV10": 0.0}}, {"quantity": "largest rise", "definition": "Each method's own largest rise from one state to a later one, between the reactants and the products, among the states that it calculated. In r²SCAN+rVV10 it's from the surface before the step to the products apart.", "eV": {"r²SCAN+rVV10": 5.42, "HSE06-D3(BJ)": 5.62, "rev-vdW-DF2": 4.63, "RPBE": 4.21}, "agreement": "The slab's 3 methods with dispersion span 0.99 eV, or 18% of r²SCAN+rVV10's value.", "zero_point_term_to_add_eV": {"r²SCAN+rVV10": -0.13}}, {"quantity": "reaction energy", "definition": "The energy of the products apart less that of the surface before the step. It's negative where the step releases energy. The surface after is the lowest of 2 relaxed forms.", "eV": {"r²SCAN+rVV10": 5.42, "HSE06-D3(BJ)": 5.62, "rev-vdW-DF2": 4.63, "RPBE": 3.78}, "agreement": "The slab's 3 methods with dispersion agree on the sign, and span 0.99 eV, or 18% of r²SCAN+rVV10's value. RPBE, without dispersion, has the same sign as r²SCAN+rVV10.", "zero_point_term_to_add_eV": {"r²SCAN+rVV10": -0.13}}, {"quantity": "reaction energy before anything leaves", "definition": "The energy of the path's end less that of the surface before the step.", "eV": {"r²SCAN+rVV10": 4.82, "HSE06-D3(BJ)": 4.83, "rev-vdW-DF2": 4.08, "RPBE": 4.21}, "agreement": "The slab's 3 methods with dispersion agree on the sign, and span 0.75 eV, or 16% of r²SCAN+rVV10's value. RPBE, without dispersion, has the same sign as r²SCAN+rVV10.", "zero_point_term_to_add_eV": {"r²SCAN+rVV10": -0.1}}, {"quantity": "desorption energy of what leaves", "definition": "The energy of the products apart less that of the path's end. It includes the surface's relaxation afterwards, and no barrier to it was searched for.", "eV": {"r²SCAN+rVV10": 0.6, "HSE06-D3(BJ)": 0.8, "rev-vdW-DF2": 0.54, "RPBE": -0.43}, "agreement": "The slab's 3 methods with dispersion agree on the sign, and span 0.26 eV, or 43% of r²SCAN+rVV10's value. RPBE, without dispersion, has the opposite sign to r²SCAN+rVV10.", "zero_point_term_to_add_eV": {"r²SCAN+rVV10": -0.03}}], "rate_constants": {"about": "log₁₀ of rates in s⁻¹ over one saddle at one site, by harmonic transition-state theory. Each takes its method's energies, and r²SCAN+rVV10's quantum vibrations of the atoms that the zero-point terms cover, with those under 50 cm⁻¹ raised to that. The spread is that of the methods with dispersion. It isn't the whole error, since tunnelling, other paths, anharmonic motion and the other atoms' entropy are left out. None is given where a barrier is too low for the theory, or from a molecule that the method binds by under 3kT. They haven't been checked against measurements, and aren't rates of growth or etching.", "tables": [{"of": "From the surface before the step over the saddle. The products lie above this saddle, so the whole step can be far slower.", "rates": [{"celsius": 25, "log10_per_second": {"r²SCAN+rVV10": -67.6, "HSE06-D3(BJ)": -68.0, "rev-vdW-DF2": -55.8, "RPBE": -55.7}, "spread_in_decades": 12.2}, {"celsius": 250, "log10_per_second": {"r²SCAN+rVV10": -32.2, "HSE06-D3(BJ)": -32.5, "rev-vdW-DF2": -25.6, "RPBE": -25.4}, "spread_in_decades": 6.9}, {"celsius": 600, "log10_per_second": {"r²SCAN+rVV10": -13.4, "HSE06-D3(BJ)": -13.6, "rev-vdW-DF2": -9.4, "RPBE": -9.3}, "spread_in_decades": 4.2}]}, {"of": "Backwards from the path's end over the saddle.", "rates": [{"celsius": 25, "log10_per_second": {"r²SCAN+rVV10": 10.6, "HSE06-D3(BJ)": 10.3, "rev-vdW-DF2": 9.9, "RPBE": null}, "spread_in_decades": 0.7}, {"celsius": 250, "log10_per_second": {"r²SCAN+rVV10": 11.2, "HSE06-D3(BJ)": 11.0, "rev-vdW-DF2": 10.8, "RPBE": null}, "spread_in_decades": 0.4}, {"celsius": 600, "log10_per_second": {"r²SCAN+rVV10": 11.5, "HSE06-D3(BJ)": 11.4, "rev-vdW-DF2": 11.2, "RPBE": null}, "spread_in_decades": 0.3}]}]}, "notes": ["A separate search over sites and conformers found no product of this equation alone that lies more than 0.05 eV below this path's.", "The first search's path had its top at +5.00 eV from the surface before the step in r²SCAN+rVV10, and a saddle at which none of the step's bonds was clearly changing. So the search was repeated from another seed. This record gives the second path. The first's reaction energy is +5.42 eV.", "HSE06-D3(BJ)'s values are less sure, since the program warned of the saddle and the path's end (dispersion reference change).", "D3's coefficients for Si switch near these structures, by a step of about 0.05 eV for each such atom, so HSE06-D3(BJ)'s values, and any that build on them, are less sure."], "states": {"about": "All of these are r²SCAN+rVV10's, unless a key names another method. An atom's number is its place in the cell, and a bonded neighbour is any atom within about 1.3 times the sum of the covalent radii, which at a saddle can be a mere contact. Energies count from the surface before the step, with any arriving gas far away. An imaginary wavenumber is from DFT's curvature along a direction that the optimiser's model gave, so its size is a lower limit. Bader's charges are left out where their basins were doubtful, and on a slab with covalent bonds between like atoms, where their signs can mislead. Löwdin's are on another scale, and are too positive by the electrons that their orbitals miss, as their mean shows. A slab's gap and edges are those of the whole thin slab at its k-points, surface states and underside included, so they aren't the material's own. Those points omit Γ, so they can overstate even the slab's gap, and serve only to compare states. Where a molecule has no bound empty level, its LUMO is a state of its box. The dipole is the whole cell's, and is positive where its positive end is on top.", "in_order": [{"state": "the surface before the step", "is": "a minimum", "energy_eV": 0.0, "lengths_Å": {"Si49–Cl76": 3.67, "Si52–Cl76": 2.06, "Si49–Si41": 2.35, "Si49–Ge48": 2.39, "Si49–Si52": 2.42, "Si52–Si41": 3.8, "Si52–Ge48": 3.81}, "bonded_neighbours_Å": {"Si41": "Si49 2.35, Si50 2.35, Si37 2.35, Si34 2.37", "Ge48": "Si49 2.39, Si56 2.39, Si36 2.40, Si33 2.40", "Si49": "Cl73 2.06, Si41 2.35, Si52 2.42, Ge48 2.39", "Si52": "Cl76 2.06, Si44 2.35, Si43 2.36, Si49 2.42", "Cl76": "Si52 2.06"}, "loewdin_charges_e": {"Si41": -0.01, "Ge48": -0.12, "Si49": 0.4, "Si52": 0.37, "Cl76": -0.2, "mean of all atoms": 0.04}, "gap_eV": {"r²SCAN+rVV10": 1.5, "HSE06-D3(BJ)": 1.95}, "band_edges_from_the_vacuum_eV": {"r²SCAN+rVV10": {"highest_filled": -6.19, "lowest_empty": -4.69}, "HSE06-D3(BJ)": {"highest_filled": -6.53, "lowest_empty": -4.58}}, "dipole_e_Å": -0.65}, {"state": "the path's start", "is": "a minimum", "energy_eV": 0.0, "lengths_Å": {"Si49–Cl76": 3.67, "Si52–Cl76": 2.06, "Si49–Si41": 2.35, "Si49–Ge48": 2.39, "Si49–Si52": 2.42, "Si52–Si41": 3.81, "Si52–Ge48": 3.81}}, {"state": "the saddle", "is": "a saddle", "energy_eV": 4.9, "lengths_Å": {"Si49–Cl76": 2.07, "Si52–Cl76": 3.46, "Si49–Si41": 3.05, "Si49–Ge48": 4.28, "Si49–Si52": 4.29, "Si52–Si41": 3.4, "Si52–Ge48": 3.42}, "angles_deg": {"Si52–Cl76–Si49": 99, "Si41–Si49–Cl76": 105, "Ge48–Si49–Cl76": 83, "Si52–Si49–Cl76": 53}, "imaginary_wavenumber_per_cm": 34, "bonded_neighbours_Å": {"Si41": "Si34 2.40, Si37 2.41, Si50 2.44", "Ge48": "Si36 2.42, Si33 2.43, Si56 2.50", "Si49": "Cl76 2.07, Cl73 2.08, Cl74 2.44", "Si52": "Si44 2.33, Si43 2.36", "Cl76": "Si49 2.07"}, "loewdin_charges_e": {"Si41": 0.07, "Ge48": -0.11, "Si49": 0.6, "Si52": 0.11, "Cl76": -0.19, "mean of all atoms": 0.04}, "gap_eV": {"r²SCAN+rVV10": 0.53, "HSE06-D3(BJ)": 0.85}, "dipole_e_Å": -0.56, "other_bonds_since_the_reactants": "Si49–Cl74 formed"}, {"state": "the path's end", "is": "a minimum", "energy_eV": 4.82, "lengths_Å": {"Si49–Cl76": 2.1, "Si52–Cl76": 4.18, "Si49–Si41": 3.52, "Si49–Ge48": 4.4, "Si49–Si52": 5.08, "Si52–Si41": 3.49, "Si52–Ge48": 3.47}, "bonded_neighbours_Å": {"Si41": "Si37 2.37, Si34 2.38, Si50 2.45", "Ge48": "Si36 2.42, Si33 2.44, Si56 2.52", "Si49": "Cl73 2.08, Cl76 2.10", "Si52": "Si44 2.36, Si43 2.37", "Cl76": "Si49 2.10"}, "loewdin_charges_e": {"Si41": 0.03, "Ge48": -0.05, "Si49": 0.51, "Si52": 0.12, "Cl76": -0.21, "mean of all atoms": 0.04}, "gap_eV": {"r²SCAN+rVV10": 0.68, "HSE06-D3(BJ)": 1.03}, "dipole_e_Å": -0.69}, {"state": "the surface after the step", "is": "a minimum", "lengths_Å": {"Si52–Si41": 3.51, "Si52–Ge48": 3.49}, "bonded_neighbours_Å": {"Si41": "Si37 2.36, Si34 2.38, Si50 2.45", "Ge48": "Si36 2.41, Si33 2.43, Si56 2.52", "Si52": "Si44 2.36, Si43 2.37"}, "loewdin_charges_e": {"Si41": 0.04, "Ge48": -0.07, "Si52": 0.12, "mean of all atoms": 0.04}, "gap_eV": {"r²SCAN+rVV10": 0.7, "HSE06-D3(BJ)": 1.06}, "band_edges_from_the_vacuum_eV": {"r²SCAN+rVV10": {"highest_filled": -6.02, "lowest_empty": -5.33}, "HSE06-D3(BJ)": {"highest_filled": -6.29, "lowest_empty": -5.23}}, "dipole_e_Å": -0.6}, {"state": "the leaving gas", "is": "a molecule of SiCl₂", "lengths_Å": {"Si49–Cl76": 2.08}, "bonded_neighbours_Å": {"Si49": "Cl73 2.08, Cl76 2.08", "Cl76": "Si49 2.08"}, "loewdin_charges_e": {"Si49": 0.6, "Cl76": -0.2, "mean of all atoms": 0.06}, "homo_lumo_gap_eV": {"r²SCAN+rVV10": 3.3, "HSE06-D3(BJ)": 4.12}}]}, "structures": {"about": "Positions in Å of the reacting groups and the atoms that hold them, with the vacuum along +z. The minima and saddles are r²SCAN+rVV10's. The slab is periodic in its plane, so two bonded atoms may be printed a cell apart.", "the path's start": "Si33 -0.02 5.45 12.46; Si34 2.72 8.15 12.48; Si36 2.73 2.71 12.24; Si37 5.44 5.43 12.25; Si41 4.15 6.73 13.73; Si43 4.01 1.42 13.73; Si44 6.73 4.14 13.73; Ge48 1.41 4.02 13.76; Si49 3.26 4.94 14.97; Si50 5.95 7.65 14.94; Si52 4.95 3.21 14.95; Si56 0.49 2.18 14.97; Cl73 2.77 5.43 16.91; Cl74 5.45 8.14 16.88; Cl76 5.45 2.70 16.87", "the saddle": "Si33 0.02 5.47 12.45; Si34 2.69 8.12 12.53; Si36 2.75 2.78 12.27; Si37 5.31 5.39 12.32; Si41 3.84 6.50 13.88; Si43 4.12 1.46 13.69; Si44 6.73 4.03 13.69; Ge48 1.71 4.36 13.78; Si49 3.31 6.88 16.85; Si50 5.87 7.52 14.77; Si52 4.81 3.40 14.85; Si56 0.67 2.40 14.93; Cl73 2.66 7.92 18.53; Cl74 5.46 8.03 16.83; Cl76 3.85 5.07 17.72", "the path's end": "Si33 0.01 5.49 12.47; Si34 2.69 8.13 12.49; Si36 2.77 2.77 12.27; Si37 5.35 5.39 12.29; Si41 3.86 6.50 13.77; Si43 4.12 1.47 13.72; Si44 6.69 4.03 13.72; Ge48 1.69 4.32 13.78; Si49 2.39 7.42 16.83; Si50 5.80 7.48 14.89; Si52 4.81 3.36 14.98; Si56 0.64 2.35 14.94; Cl73 2.62 8.08 18.79; Cl74 5.51 8.02 16.88; Cl76 1.91 5.41 17.18"}, "run_times": ["r²SCAN+rVV10 relaxation, with the learned potential PET-MAD choosing the steps, 7 runs (77 to 80 atoms): 40 to 151 s each on 16 vCPUs (AMD EPYC, Intel Xeon, Intel Xeon 6975P-C).", "r²SCAN+rVV10 single point, with a search for lower electronic states, 14 runs (77 to 80 atoms): 81 to 999 s each on 16 vCPUs (AMD EPYC, Intel Xeon, Intel Xeon 6975P-C).", "search for the step's paths with the learned potential PET-MAD and D3(BJ), 2 runs (80 atoms): 1,582 to 2,100 s each on 16 vCPUs (AMD EPYC, Intel Xeon).", "starts for a second search with the learned potential PET-MAD and D3(BJ), 2 runs (80 atoms): 156 to 280 s each on 8 vCPUs (AMD EPYC, Intel Xeon).", "searches for saddles and their ends with a learned potential, and not DFT, 2 runs (80 atoms): 25 to 56 s each on one shared H100.", "single points on a second search's paths with the learned potential PET-MAD and D3(BJ), 2 runs (80 atoms): 59 to 96 s each on 4 vCPUs (AMD EPYC, Intel Xeon).", "r²SCAN+rVV10 search for saddles and their ends in the DFT code, with the learned potential PET-MAD choosing the steps, 2 runs (80 atoms): 5,837 to 6,021 s each on 16 vCPUs (AMD EPYC, Intel Xeon).", "search for the lowest product with the learned potential PET-MAD and D3(BJ) (80 atoms): 74 s on 16 vCPUs (AMD EPYC).", "first guesses at the step's saddles with the learned potential PET-MAD and D3(BJ) (80 atoms): 266 s on 16 vCPUs (AMD EPYC).", "relaxations with a learned potential, and not DFT (77 atoms): 6 s on one shared H100.", "checks of the proposed structures with the learned potential PET-MAD and D3(BJ) (80 atoms): 23 s on 8 vCPUs (AMD EPYC).", "r²SCAN+rVV10 relaxation of a molecule in the DFT code, with the learned potential PET-MAD choosing the steps, 2 runs (3 atoms): 27 to 46 s each on 8 vCPUs (AMD EPYC, Intel Xeon).", "r²SCAN+rVV10 single point of a molecule in the DFT code, with a search for lower electronic states, 2 runs (3 atoms): 21 to 42 s each on 8 vCPUs (AMD EPYC).", "rev-vdW-DF2 single point of a molecule in the DFT code, with a search for lower electronic states, 2 runs (3 atoms): 15 to 19 s each on 8 vCPUs (AMD EPYC).", "RPBE single point of a molecule in the DFT code, with a search for lower electronic states, 2 runs (3 atoms): 7 to 11 s each on 8 vCPUs (AMD EPYC).", "HSE06-D3(BJ) single point of a molecule in the DFT code, with a search for lower electronic states, 2 runs (3 atoms): 14 to 20 s each on 8 vCPUs (AMD EPYC).", "rev-vdW-DF2 single point, with a search for lower electronic states (80 atoms): 45 s on 16 vCPUs (AMD EPYC).", "RPBE single point, with a search for lower electronic states (80 atoms): 37 s on 16 vCPUs (AMD EPYC).", "HSE06-D3(BJ) single point, with a search for lower electronic states (80 atoms): 14 s on one H100.", "rev-vdW-DF2 single points on 3 structures in the DFT code, with a search for lower electronic states, 2 runs (80 atoms): 298 to 436 s each on 16 vCPUs (AMD EPYC, Intel Xeon Platinum 8488C).", "RPBE single points on 3 structures in the DFT code, with a search for lower electronic states, 2 runs (80 atoms): 223 to 322 s each on 16 vCPUs (AMD EPYC, AMD EPYC 9755).", "HSE06-D3(BJ) single points on 3 structures in the DFT code, with a search for lower electronic states (80 atoms): 54 s on one H100.", "r²SCAN+rVV10 force constants by finite differences in the DFT code, 7 runs (77 to 80 atoms): 941 to 5,387 s each on 16 vCPUs (AMD EPYC 9755, Intel Xeon 6975P-C).", "r²SCAN+rVV10 force constants by finite differences in the DFT code, 2 runs (3 atoms): 43 to 56 s each on 8 vCPUs (AMD EPYC).", "HSE06-D3(BJ) single points on 3 structures in the DFT code, with a search for lower electronic states (80 atoms): 864 s on 16 vCPUs (AMD EPYC)."]}